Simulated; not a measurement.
{"formula": "YCuAuIn", "space_group": "F-43m", "property": "relaxed structure and formation energy", "method": {"name": "r²SCAN", "program": "our DFT code", "known_error": "On alloys and other crystals with few anions or none in our tests, it missed measured formation enthalpies by 0.05 eV per atom and volumes by 1.5% on average. Its competing phases and elements may have used any of our builds. Put on one zero, their energies agreed within 0.13 meV per atom in nine of ten, but about one magnetic run in fifty ended in another state."}, "notes": ["A learned potential took the relaxation's first steps, and DFT finished it. No distortion of lower symmetry was looked for, except any that an order of spins or orbitals brings, so the crystal may be unstable against one.", "The values with spin–orbit coupling rest on a further run, with no atom moved. All the others leave it out. In our tests on six compounds, our DFT code and VASP differed by 0.01 eV per atom on average in the coupling's effect on the formation energy.", "The hull is built from a list of measured and predicted phases of these elements, in the same method. Most of those were relaxed by a learned potential and then loosely by DFT, which in a few left the potential's cell as it was.", "In our tests the cohesive energies of 22 transition metals missed by 0.4 eV per atom on average, and a compound carries its elements' errors in proportion.", "The states at the Fermi level are averaged over about 0.1 eV.", "The formation energy is relative to hcp Y (ferromagnetic in r²SCAN, unlike the real metal; the moments lower that metal by about 40 meV per Y atom), fcc Cu, fcc Au and tetragonal In.", "Our list of phases has no other structure of this formula, so none was compared."], "structure": {"cell": {"a": 6.792}, "sites": [["Y", "4a", 0, 0, 0], ["Cu", "4c", 0.25, 0.25, 0.25], ["Au", "4d", 0.75, 0.75, 0.75], ["In", "4b", 0.5, 0.5, 0.5]], "relaxed_in": "r²SCAN", "before_relaxation": {"source": "a calculated one from the Open Quantum Materials Database", "space_group": "F-43m", "cell": {"a": 6.849}, "sites": [["Y", "4a", 0, 0, 0], ["Cu", "4c", 0.25, 0.25, 0.25], ["Au", "4d", 0.75, 0.75, 0.75], ["In", "4b", 0.5, 0.5, 0.5]]}}, "values": {"formation_energy_eV_per_atom": -0.553, "energy_above_hull_meV_per_atom": 98, "cohesive_energy_eV_per_atom": 4.01, "band_gap_eV": 0.0, "states_at_fermi_level_per_eV_per_atom": 0.35, "unenhanced_sommerfeld_coefficient_mJ_per_K2_per_mol_of_atoms": 0.81, "density_g_per_cm3": 9.84, "volume_Å3_per_atom": 19.58, "magnetic_order": "none", "formation_energy_with_spin_orbit_eV_per_atom": -0.564, "band_gap_with_spin_orbit_eV": 0.0, "states_at_fermi_level_with_spin_orbit_per_eV_per_atom": 0.37, "dimensions_of_bonding": 3, "is_polar": false, "nearest_neighbours_Å": {"Cu–In": 2.94, "Y–Au": 2.94, "Y–Cu": 2.94}, "neighbours": {"Y": "4 Cu at 2.94 Å, 4 Au at 2.94 Å and 6 In at 3.40 Å", "Cu": "4 In at 2.94 Å, 4 Y at 2.94 Å and 6 Au at 3.40 Å", "Au": "4 Y at 2.94 Å, 4 In at 2.94 Å and 6 Cu at 3.40 Å", "In": "4 Cu at 2.94 Å, 4 Au at 2.94 Å and 6 Y at 3.40 Å"}, "lowest_mixture_of_other_formulas": [{"formula": "YAuIn", "space_group": "P-62m", "share_of_atoms": 0.75, "formation_energy_eV_per_atom": -0.868, "structure_is_from": "the Materials Project"}, {"formula": "Cu", "share_of_atoms": 0.25}], "energy_above_that_mixture_meV_per_atom": 98}, "notes_on_the_results": {"notes": ["No lower state came from starting with parallel spins."]}, "run_times": {"relaxation_and_ground_state": ["The learned potential PET-MAD, first guess at the structure, which DFT may not use (4 atoms): 15 s on 4 vCPUs (AMD EPYC).", "Our DFT code, r²SCAN single point, 4 runs (4 atoms): from 5 s (5×5×5 k-mesh, spin-polarised) to 6 s (432 k-points, spin-polarised, light settings) on 4 vCPUs (AMD EPYC), summing to 22 s.", "Our DFT code, r²SCAN relaxation, 2 runs (4 atoms, 4 steps): 8 s (8×8×8 k-mesh) and 17 s (14×14×14 k-mesh) on 4 vCPUs (AMD EPYC).", "Our DFT code, r²SCAN single point with band energies (4 atoms, 8×8×8 k-mesh, bands at 108 k-points): 9 s on 4 vCPUs (AMD EPYC).", "Our DFT code, r²SCAN single point with density of states (4 atoms, 12×12×12 k-mesh): 11 s on 4 vCPUs (AMD EPYC).", "Our DFT code, r²SCAN+SOC single point with density of states (4 atoms, 12×12×12 k-mesh): 12 s on 16 vCPUs (AMD EPYC).", "Together these used 8.7 vCPU-minutes."]}}